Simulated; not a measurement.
{"series": "Permittivity and gap: rutile TiO₂ with 2 M for Ti and 2 N for O in 8 formula units, in the lowest arrangement found, stress-free", "what_changes": "M", "about": "These values are gathered from the members' own records, and the series may have further members that aren't given here. A pair of members is compared in the methods that have both. The methods disagree on it if two put it in opposite orders, each by more than any stated margin, and it's otherwise too close to tell if one is within that margin. Signs are counted likewise. A percentage is null where the mean size is within the margin. Agreement between methods doesn't show that they're right.", "quantities": [{"quantity": "1000 over the mean static permittivity", "methods_and_checks": ["DFT in VASP at 0 K, in small ordered cells, from structures that the learned potential PET-MAD proposed. Each functional has its own relaxations. A ferroelectric cell's permittivity is that of one frozen domain. So a dopant or strain that makes it more polar can lower it here, and yet raise it at room temperature, by bringing the Curie point nearer. No such permittivity has a check against measurements. Of the checks against measurements that bear on such cells, r²SCAN+rVV10 passed 1 and missed 3, as the members' records say. It missed the check of changes with doping and alloying. A doped cell is one arrangement in one shape of cell, either of which can decide the sign of a change. Undoped rutile TiO₂ is much too soft here. Its permittivity in r²SCAN+rVV10 is about 270 along a and 440 along c, against a measured 90 and 167 at room temperature, and 115 and 251 at 4 K (Samara and Peercy). So it probably turns polar too readily with strain or dopants. In PBEsol even the stress-free crystal distorts, by its vibration at (½, ½, ¼), which the real one doesn't."]}, {"quantity": "the permittivity between fields of ±1 MV/cm along the most polarisable axis", "methods_and_checks": ["DFT in VASP at 0 K, in small ordered cells, from structures that the learned potential PET-MAD proposed. Each functional has its own relaxations. Of the checks against measurements that bear on such cells, r²SCAN+rVV10 passed none and missed 1, as the members' records say. A doped cell is one arrangement in one shape of cell, either of which can decide the sign of a change."], "agreement": {"margin": 4.0, "all methods": {"on_each_pair's_order": {"agree": 5, "disagree": 0, "too_close_to_tell": 1}}}}, {"quantity": "the gap, in eV", "methods_and_checks": ["DFT in VASP at 0 K, in small ordered cells, from structures that the learned potential PET-MAD proposed. Each functional has its own relaxations, but for the hybrids and any G₀W₀, which are on the r²SCAN+rVV10 structures. Of the checks against measurements that bear on such cells, HSE06 passed 1 and missed none, as the members' records say. A doped cell is one arrangement in one shape of cell, either of which can decide the sign of a change."], "agreement": {"margin": 0.02, "all methods": {"on_each_pair's_order": {"agree": 5, "disagree": 0, "too_close_to_tell": 1}}}}]}